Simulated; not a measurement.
{"material": "amorphous SiO₂/largely crystalline HfO₂ with an oxide layer of 75% Ac and 25% Ga", "family": "dipole layers between amorphous silica and largely crystalline hafnia", "design": {"dopant": "Ac", "codopant": "Ga", "share": 25}, "added_cations_1e14_per_cm2": {"Ac": 5.44, "Ga": 1.81}, "method": "Learned potentials made this structure. NEP89 quenched the two films, and PET-MAD relaxed them, and then, with every mass set to 25 u, melted the middle of the stack at 5000 K, held it at 3200 K for 4.5 ps, cooled it to 1400 K in 9 ps and then to 100 K, and relaxed it. r²SCAN at 500 eV (PAW, Γ point, dipole correction) then relaxed it for up to 12 steps, towards 0.12 eV/Å. Atoms tagged 0 stayed where the potentials put them, and those tagged 2 moved as one body. The undoped stacks' and crystalline oxides' values were calculated beforehand in the DFT code, with the same PAW files. A threshold shift is the vacuum step of a blank, which is the same stack with a layer of HfO₂, less this stack's.", "check_against_measurements": "This method missed its check: for six elements, differences between mean shifts were 0.32 V off, where 0.25 was allowed and predicting no change gives 0.44. That supports a large change's direction, and not its size. The other quantities are unchecked. No measured shift was compared for Ac. No measured shift was compared for Ga.", "limits": "There is no silicon channel, gate metal or fixed charge, and the layer was put at the interface by hand. The potentials have no explicit long-range electrostatics. PET-MAD's energies favour large dipoles more than r²SCAN's do, so it probably exaggerates differences between layers. The slab's free faces can set its gap. The melt's height is fixed by an assumed volume for each oxide, which the added thickness mostly repeats.", "note": "This is one small glass. Its step scatters from glass to glass by 0.6 to 1.2 V, depending on the layer, so only the mean of many is a prediction. A state's shares are as the DFT code divides it among the atoms, and another division would give other shares.", "zero_of_the_shifts": "The blank only adds HfO₂ to HfO₂, which should shift nothing, yet its vacuum step lies 0.26 ± 0.05 V from that of the stack with no layer, for an unknown cause. So the zero of these shifts is unsure by about that much, and those from the blank were mostly more negative than the measured ones.", "threshold_shift_of_all_cells_V": {"mean": -0.491, "standard_error": 0.072, "cells": 126, "mean_from_the_stack_with_no_layer": -0.238}, "r2SCAN": {"vacuum_step_hafnia_less_silica_eV": -1.92, "slab_gap_eV": 3.427, "highest_filled_state_shares": {"O": 0.95, "Si": 0.02, "Hf": 0.0, "Ac": 0.01, "Ga": 0.01}, "lowest_empty_state_shares": {"O": 0.53, "Si": 0.0, "Hf": 0.47, "Ac": 0.0, "Ga": 0.0}, "threshold_shift_V": 0.298, "largest_force_left_eV_per_angstrom": 0.112, "dopants": {"Ac": {"effective_coordination_number": 6.19, "oxygen_bond_angstrom": 2.551, "share_of_its_oxygens_on_Si": 0.52, "share_of_its_oxygens_on_Hf": 0.58}, "Ga": {"effective_coordination_number": 3.98, "oxygen_bond_angstrom": 1.855, "share_of_its_oxygens_on_Si": 0.71, "share_of_its_oxygens_on_Hf": 0.0}}, "Si_O_Si_bridges": 39, "oxygens_on_one_Si": 18, "O_O_bonds": 0}, "structure_from_the_learned_potentials": {"cell_angstrom": [10.5, 10.5, 29.0], "elements": "O Si O Si O O O Si Si Si Si O O O O O O O Si O O O O O O O O Si Si O O O Si Si Si Si O O O O O Si O Si Si O O Si O O O Si Si Si O O Si O O O O O O O O O O Si Si O O Si O O O O Hf O Hf O Hf O O O O O O O Hf O O O O Hf O Hf Hf Hf Hf Hf O O O O O O O O Hf Hf O O O O O O O O Hf Hf O O Hf O Hf O O Hf O Hf O Hf O O Hf O Hf O Hf Hf O Hf O O Ac Ac Ac O O Ac Ac Ga O O O O O O O O O Ga Ac O", "tags": "11100011011101111000110011011101001011001111000111100000000100000100000112211211111112122112122122112222121111211122211212222222211211212212112211111111111111111111", "positions_angstrom": [[10.214, 10.324, 11.548], [0.12, 9.038, 15.853], [6.304, 2.353, 9.721], [8.991, 2.382, 6.165], [5.299, 9.043, 7.064], [9.316, 6.219, 5.079], [0.136, 0.089, 15.28], [8.653, 0.182, 11.157], [4.609, 7.704, 7.647], [0.63, 4.073, 15.726], [5.153, 2.088, 10.851], [1.064, 2.739, 11.724], [9.418, 9.768, 7.427], [9.423, 4.657, 19.005], [6.868, 5.628, 9.367], [0.55, 5.389, 11.684], [4.276, 5.194, 9.469], [3.86, 3.095, 7.952], [1.38, 1.75, 6.524], [6.755, 5.609, 5.072], [3.57, 2.666, 13.702], [4.853, 7.64, 9.228], [10.026, 8.776, 5.078], [5.055, 3.831, 5.813], [3.581, 1.979, 10.298], [8.637, 1.088, 9.803], [8.08, 2.36, 7.519], [4.097, 3.941, 12.858], [9.388, 5.532, 11.428], [8.671, 4.314, 12.181], [10.437, 7.407, 7.277], [8.115, 1.04, 12.439], [5.292, 5.45, 5.745], [2.692, 6.386, 6.096], [2.748, 1.007, 9.237], [8.342, 5.941, 8.705], [5.242, 3.411, 11.829], [9.422, 5.432, 9.771], [0.071, 2.704, 6.438], [8.96, 0.892, 5.461], [1.914, 4.2, 9.563], [1.542, 4.143, 11.153], [6.462, 3.852, 15.353], [0.826, 9.395, 10.752], [9.948, 10.167, 5.928], [8.339, 5.241, 7.264], [8.464, 3.611, 5.246], [7.445, 1.577, 8.814], [1.625, 8.577, 11.858], [1.872, 0.055, 10.231], [2.878, 4.648, 12.005], [4.161, 2.634, 6.43], [5.199, 0.071, 7.579], [8.218, 5.172, 5.645], [0.951, 0.298, 5.926], [2.693, 2.35, 5.759], [10.4, 7.28, 5.646], [2.547, 5.174, 7.189], [3.906, 0.121, 8.558], [0.026, 8.635, 9.579], [8.208, 7.57, 8.546], [5.4, 6.366, 7.112], [3.919, 6.022, 5.062], [6.625, 0.3, 8.287], [1.715, 1.569, 8.088], [5.28, 0.761, 11.763], [4.995, 1.237, 6.453], [9.597, 8.398, 8.276], [3.162, 4.442, 8.517], [3.12, 7.67, 6.99], [1.366, 6.71, 5.244], [5.473, 6.262, 9.903], [6.897, 7.907, 18.452], [1.826, 9.772, 23.934], [1.828, 6.274, 23.938], [9.574, 4.466, 15.582], [4.899, 4.748, 19.51], [1.825, 2.771, 23.934], [6.46, 1.005, 19.589], [0.779, 6.27, 20.356], [2.979, 9.159, 16.268], [3.464, 10.186, 14.697], [5.473, 6.44, 20.346], [5.74, 9.601, 20.183], [9.182, 8.382, 16.017], [4.232, 4.524, 21.925], [2.935, 4.649, 19.014], [9.481, 4.529, 21.923], [2.977, 8.022, 23.51], [8.179, 2.171, 19.8], [0.455, 9.736, 20.2], [9.485, 8.021, 21.925], [0.798, 2.617, 14.939], [2.974, 1.022, 23.507], [6.752, 1.024, 22.121], [0.915, 4.538, 19.33], [0.391, 9.772, 22.405], [5.642, 6.273, 22.409], [4.878, 8.002, 18.934], [7.891, 8.394, 20.084], [9.478, 1.028, 21.922], [1.506, 4.524, 22.12], [9.518, 9.776, 23.873], [9.516, 2.776, 23.874], [4.793, 6.151, 17.88], [9.519, 6.273, 23.88], [6.77, 6.808, 15.752], [0.884, 6.149, 17.835], [0.891, 7.948, 19.169], [0.897, 1.411, 16.661], [6.756, 4.525, 22.119], [8.197, 10.257, 19.737], [0.442, 2.726, 20.236], [2.673, 0.696, 17.014], [4.228, 1.023, 21.924], [7.079, 6.273, 23.937], [4.269, 9.774, 23.882], [1.251, 8.303, 14.962], [9.927, 0.968, 19.803], [8.223, 1.024, 23.506], [2.866, 7.769, 18.597], [4.269, 6.271, 23.878], [8.228, 8.023, 23.508], [1.511, 8.023, 22.118], [2.974, 4.521, 23.508], [7.075, 2.775, 23.935], [6.759, 8.022, 22.12], [5.638, 2.775, 22.408], [7.077, 9.772, 23.935], [5.36, 5.457, 15.573], [9.962, 1.082, 17.883], [5.639, 9.772, 22.409], [6.129, 1.049, 17.738], [3.546, 7.126, 15.725], [0.389, 2.774, 22.405], [6.843, 4.76, 18.789], [8.226, 4.524, 23.508], [1.503, 1.023, 22.118], [2.795, 5.818, 17.136], [0.391, 6.274, 22.409], [6.507, 0.922, 14.646], [8.015, 4.044, 20.169], [4.234, 8.029, 21.927], [4.265, 2.773, 23.877], [2.286, 6.827, 13.393], [1.881, 0.981, 13.032], [6.878, 9.23, 15.923], [7.686, 9.411, 11.016], [1.017, 3.502, 17.259], [8.242, 3.01, 13.967], [8.607, 6.125, 17.198], [7.206, 7.846, 11.932], [5.765, 6.762, 11.427], [9.38, 7.67, 19.046], [0.953, 9.087, 17.292], [6.67, 8.851, 13.445], [4.537, 5.238, 13.741], [8.824, 6.949, 11.949], [1.635, 5.254, 15.314], [3.936, 4.256, 16.461], [5.692, 2.89, 20.242], [6.501, 0.129, 12.951], [4.68, 1.938, 15.897], [4.753, 9.115, 17.232]]}, "structure_after_r2SCAN": {"cell_angstrom": [10.5, 10.5, 29.0], "elements": "O Si O Si O O O Si Si Si Si O O O O O O O Si O O O O O O O O Si Si O O O Si Si Si Si O O O O O Si O Si Si O O Si O O O Si Si Si O O Si O O O O O O O O O O Si Si O O Si O O O O Hf O Hf O Hf O O O O O O O Hf O O O O Hf O Hf Hf Hf Hf Hf O O O O O O O O Hf Hf O O O O O O O O Hf Hf O O Hf O Hf O O Hf O Hf O Hf O O Hf O Hf O Hf Hf O Hf O O Ac Ac Ac O O Ac Ac Ga O O O O O O O O O Ga Ac O", "tags": "11100011011101111000110011011101001011001111000111100000000100000100000112211211111112122112122122112222121111211122211212222222211211212212112211111111111111111111", "positions_angstrom": [[10.21, 10.299, 11.495], [0.046, 9.006, 15.645], [6.3, 2.365, 9.685], [8.991, 2.382, 6.165], [5.299, 9.043, 7.064], [9.316, 6.219, 5.079], [0.1, 0.058, 15.078], [8.649, 0.117, 11.082], [4.609, 7.704, 7.647], [0.571, 4.03, 15.53], [5.14, 2.084, 10.797], [1.041, 2.674, 11.611], [9.418, 9.768, 7.427], [9.267, 4.667, 18.83], [6.868, 5.612, 9.346], [0.544, 5.345, 11.66], [4.275, 5.182, 9.466], [3.86, 3.095, 7.952], [1.38, 1.75, 6.524], [6.755, 5.609, 5.072], [3.556, 2.625, 13.647], [4.844, 7.625, 9.226], [10.026, 8.776, 5.078], [5.055, 3.831, 5.813], [3.563, 2.012, 10.263], [8.648, 1.078, 9.766], [8.08, 2.36, 7.519], [4.069, 3.895, 12.801], [9.383, 5.491, 11.389], [8.642, 4.25, 12.046], [10.437, 7.407, 7.277], [8.056, 0.944, 12.347], [5.292, 5.45, 5.745], [2.692, 6.386, 6.096], [2.749, 1.016, 9.223], [8.342, 5.941, 8.705], [5.252, 3.378, 11.808], [9.45, 5.44, 9.732], [0.071, 2.704, 6.438], [8.96, 0.892, 5.461], [1.889, 4.207, 9.516], [1.51, 4.092, 11.1], [6.397, 3.847, 15.268], [0.831, 9.395, 10.702], [9.948, 10.167, 5.928], [8.339, 5.241, 7.264], [8.464, 3.611, 5.246], [7.448, 1.577, 8.804], [1.671, 8.625, 11.805], [1.865, 0.061, 10.188], [2.864, 4.574, 11.925], [4.161, 2.634, 6.43], [5.199, 0.071, 7.579], [8.218, 5.172, 5.645], [0.951, 0.298, 5.926], [2.693, 2.35, 5.759], [10.4, 7.28, 5.646], [2.547, 5.174, 7.189], [3.906, 0.121, 8.558], [0.065, 8.595, 9.547], [8.208, 7.57, 8.546], [5.4, 6.366, 7.112], [3.919, 6.022, 5.062], [6.625, 0.3, 8.287], [1.715, 1.569, 8.088], [5.232, 0.714, 11.638], [4.995, 1.237, 6.453], [9.597, 8.398, 8.276], [3.162, 4.442, 8.517], [3.12, 7.67, 6.99], [1.366, 6.71, 5.244], [5.477, 6.242, 9.888], [6.774, 7.891, 18.245], [1.713, 9.725, 23.705], [1.714, 6.227, 23.709], [9.543, 4.486, 15.362], [4.767, 4.705, 19.203], [1.711, 2.724, 23.705], [6.394, 0.957, 19.412], [0.645, 6.237, 20.146], [2.882, 9.136, 16.123], [3.494, 10.114, 14.587], [5.454, 6.336, 20.126], [5.638, 9.572, 20.007], [9.101, 8.362, 15.782], [4.118, 4.477, 21.695], [2.782, 4.674, 18.869], [9.368, 4.482, 21.694], [2.864, 7.975, 23.28], [8.091, 2.159, 19.616], [0.357, 9.714, 19.994], [9.371, 7.974, 21.696], [0.711, 2.579, 14.757], [2.86, 0.975, 23.278], [6.639, 0.977, 21.892], [0.765, 4.501, 19.107], [0.278, 9.725, 22.176], [5.529, 6.226, 22.18], [4.752, 7.988, 18.761], [7.774, 8.343, 19.853], [9.365, 0.981, 21.693], [1.393, 4.477, 21.891], [9.404, 9.729, 23.644], [9.402, 2.729, 23.645], [4.674, 6.182, 17.71], [9.406, 6.226, 23.651], [6.646, 6.804, 15.576], [0.753, 6.129, 17.634], [0.767, 7.92, 18.955], [0.788, 1.381, 16.46], [6.643, 4.478, 21.889], [8.106, 10.212, 19.567], [0.348, 2.674, 20.018], [2.546, 0.677, 16.847], [4.114, 0.976, 21.695], [6.965, 6.226, 23.708], [4.155, 9.728, 23.653], [1.212, 8.275, 14.804], [9.819, 0.933, 19.566], [8.11, 0.977, 23.277], [2.74, 7.738, 18.438], [4.155, 6.224, 23.648], [8.114, 7.976, 23.279], [1.398, 7.976, 21.889], [2.861, 4.474, 23.279], [6.962, 2.728, 23.706], [6.645, 7.975, 21.891], [5.525, 2.728, 22.179], [6.964, 9.725, 23.706], [5.286, 5.419, 15.502], [9.814, 1.068, 17.655], [5.526, 9.725, 22.18], [6.155, 0.938, 17.565], [3.453, 7.103, 15.59], [0.275, 2.727, 22.176], [6.68, 4.614, 18.412], [8.112, 4.477, 23.279], [1.389, 0.976, 21.888], [2.672, 5.807, 16.954], [0.277, 6.228, 22.179], [6.451, 0.923, 14.515], [7.809, 4.029, 19.882], [4.12, 7.982, 21.698], [4.152, 2.726, 23.648], [2.321, 6.792, 13.231], [1.904, 0.892, 12.918], [6.765, 9.221, 15.779], [7.759, 9.311, 10.854], [0.884, 3.475, 17.091], [8.181, 2.945, 13.852], [8.533, 6.112, 16.922], [7.225, 7.82, 11.853], [5.772, 6.73, 11.405], [9.262, 7.643, 18.837], [0.823, 9.06, 17.123], [6.618, 8.842, 13.301], [4.476, 5.204, 13.675], [8.822, 6.898, 11.932], [1.643, 5.166, 15.161], [3.9, 4.2, 16.488], [5.592, 2.85, 20.015], [6.429, 0.108, 12.849], [4.642, 1.908, 15.818], [4.628, 9.117, 17.132]]}, "run_times": ["melt and quench of 2 cells with the learned potential PET-MAD, 64 runs (164 atoms): 3,773 to 7,438 s each on 4 vCPUs (AMD EPYC).", "r²SCAN relaxation, 128 runs (164 atoms): 340 to 8,489 s each on 16 vCPUs (AMD EPYC, Intel Xeon).", "HSE06 single point, 4 runs (164 atoms): 819 to 1,460 s each on 16 vCPUs (AMD EPYC)."]}